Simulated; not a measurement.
{"formula": "Ba2RuAgN", "space_group": "P4/mmm", "property": "band gap", "method": {"name": "HSE06, without phonons or spin–orbit coupling", "program": "dft", "known_error": "In our tests HSE06 closed several narrow gaps, of up to 0.3 eV, and an optical one of 0.75 eV. A zero can also be false where the real crystal has a lower symmetry."}, "notes": ["The calculation keeps the crystal's symmetry, so it could miss a gap that needs orbitals or charges to order, or atoms to pair."], "values": {"band_gap_eV": 0.0}, "structure": {"cell": {"a": 5.741, "c": 3.784}, "sites": [["Ba", "2e", 0, 0.5, 0.5], ["Ru", "1a", 0, 0, 0], ["Ag", "1c", 0.5, 0.5, 0], ["N", "1b", 0, 0, 0.5]], "relaxed_in": "r²SCAN+rVV10", "starting_structure": "a calculated one from the Alexandria database"}, "ground_state": {"method": "r²SCAN+rVV10", "program": "dft", "energy_above_hull_meV_per_atom": 50, "band_gap_eV": 0.0, "magnetic_order": "none"}, "run_times": {"this_property": ["HSE06 single point with band energies (5 atoms, 175 k-points, bands at 8 k-points): 18 s on 16 vCPUs (AMD EPYC).", "HSE06 single point (5 atoms, 175 k-points): 11 s on 16 vCPUs (AMD EPYC).", "Together these used 7.7 vCPU-minutes."]}}